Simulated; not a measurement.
{"formula": "Mg2P2Se6", "space_group": "R-3", "property": "point defect", "of": {"defect": "Cl on Se's site"}, "method": {"name": "r²SCAN+rVV10 supercell at one k-point, searched from several starting structures in PBEsol, corrected for its size, and set against HSE06's band edges", "program": "VASP 6.6.1, with our DFT code for the band edges and the permittivity, and pydefect 0.10.1 for the correction", "known_error": "Twenty donors' levels were 0.15 eV from measured ones on average, but the seven deeper than 0.1 eV were 0.4 off and the worst 1.4; formation energies were 0.5 eV off for Schottky and Frenkel pairs, nearly all in halides, and a like calculation of neutral oxygen vacancies was 0.8 eV off."}, "notes": ["Charges from +1 to −1 were calculated, in a supercell of 50 atoms whose images lie 10.0 Å apart. There, at one mean-value k-point, away from Γ, VASP relaxed eight defect structures with PBEsol, and then, with r²SCAN+rVV10, the best at each charge that the defect held. A relaxation stops, often at its first step in the second functional, once it is predicted to gain under 4 meV more in the first or 8 meV in the second, and that gain is counted. One that runs out of steps may have up to 50 meV left. The size correction (after Kumagai and Oba) uses a static permittivity of 5.0 to 10.5 by axis.", "The remaining notes are on the crystal's structure and ground state.", "The gap in r²SCAN+rVV10 is typically 20 to 30% too narrow, by our tests."], "caution": "Some of these results are doubtful; see the notes after them.", "structure": {"cell": {"a": 6.394, "c": 20.234}, "sites": [["Mg", "6c", 0, 0, 0.1678], ["P", "6c", 0, 0, 0.4451], ["Se", "18f", 0.0016, 0.3384, 0.2514]], "relaxed_in": "r²SCAN+rVV10", "starting_structure": "a measured one from the Crystallography Open Database"}, "values": {"host_band_gap_eV": 3.01, "stable_charges": [1, 0, -1], "transition_levels": [{"charges": "+1/0", "above_valence_band_eV": 1.05, "below_conduction_band_eV": 1.95}, {"charges": "0/-1", "above_valence_band_eV": 1.35, "below_conduction_band_eV": 1.65}], "formation_energy_with_fermi_level_at_valence_band_top_eV": {"+1": 0.34, "0": 1.39, "-1": 2.75}, "formation_energy_with_fermi_level_in_mid_gap_eV": 1.24, "growth_for_these_energies": {"favours_the_defect": "most", "chemical_potentials_from_elements_at_0_K_eV": {"Cl": -1.62, "Se": -0.02}, "in_equilibrium_with": ["solid PSe from the Materials Project", "solid MgCl₂ from the Materials Project"]}, "unpaired_electrons": {"+1": 0, "0": 1, "-1": 0}, "capture_of_a_carrier": {"charge_before": 0, "captures": "electron", "zero_phonon_line_eV": 1.65, "relaxation_energy_eV": 0.69, "mean_phonon_energy_meV": 29, "huang_rhys_factor": 23.8, "classical_barrier_to_nonradiative_capture_eV": 0.34, "emission_peak_if_radiative_eV": 0.96, "emission_width_at_300_K_eV": 0.47}}, "ground_state": {"method": "r²SCAN+rVV10", "program": "our DFT code", "energy_above_hull_meV_per_atom": 0, "magnetic_order": "none"}, "notes_on_the_results": {"notes": ["Aligned by the mean electrostatic potential, HSE06's valence-band top lies 0.33 eV below r²SCAN+rVV10's, and its conduction-band bottom 0.24 eV above r²SCAN+rVV10's, whose gap is 2.44 eV with the supercell's settings. Unless it is said below, a deep level stays put while those edges move, so its depth changes by that edge's shift.", "At a charge of +1, it has 1 P at 2.19 Å, where Se had 1 P at 2.19 Å. At a charge of 0, with one unpaired electron and 56% of the atoms' spin on one P and one Cl, it has 2 Mg at 2.46 Å and 1 P at 2.78 Å, where Se had 1 P at 2.19 Å, and lies 0.4 Å off the site. At a charge of −1, it has 2 Mg at 2.40 Å, where Se had 1 P at 2.19 Å (of which 1 P is now 2.96 Å away), and lies 0.7 Å off the site.", "At a charge of 0 the defect can capture an electron from the conduction-band bottom, which frees 1.65 eV. The atoms then move, by 4.2 amu^½ Å in mass-weighted distance, and give 0.69 eV to phonons, so the emission peaks at 0.96 eV. Of that relaxation, 0.09 eV is the correction for the cell's size, mostly for the ions' polarisation beyond it. The motion and its forces are only those within the cell. By the forces that set off that motion, the phonons' mean energy is 29 meV, and so the Huang–Rhys factor is 24. That makes the band 0.33 eV wide at half its height in the cold, and 0.47 eV at 300 K. The two states' parabolas cross 0.34 eV up, which is the classical barrier to capture without light. Any error in HSE06's gap passes into these energies. Stiff modes rule the phonons' mean energy, so the Huang–Rhys factor is a lower bound. The electron is taken from its band's edge, though by this method it first traps itself in this crystal, by perhaps 0.26 eV, which would lower the zero-phonon line by as much. In our tests in GaN, this method's emission peaks were 0.15 to 0.9 eV too low.", "Cl₂ is taken as no richer than at 1000 K and 1 bar, and all else is at 0 K. With the Fermi level less than 0.26 eV below the conduction-band bottom its energy is below zero, so it would form until it had pushed the Fermi level back.", "Only the nearest neighbours are listed, so longer bonds may be left out. HSE06 often makes so wide a gap too narrow, by a few tenths of an eV or, in the widest, by over 2 eV, so levels may lie further from one edge or both than is given, and one just inside the true gap may be missed. The edges' error also passes into the formation energies of charged states, and of those with a shallow or localised carrier."]}, "run_times": {"this_property": ["Our DFT code, r²SCAN single point, 2 runs (10 atoms): 6 s (50 k-points) and 24 s (196 k-points) on 4 vCPUs (Intel Xeon).", "Our DFT code, r²SCAN single point with band energies, 4 runs (10 atoms): from 7 s (50 k-points, bands at 45 k-points) to 22 s (50 k-points, bands at 65 k-points) on 4 vCPUs, summing to 48 s.", "Our DFT code, HSE06 single point with band energies (10 atoms, 50 k-points, bands at 4 k-points): 74 s on 16 vCPUs (AMD EPYC).", "Our DFT code, r²SCAN DFPT Γ-point phonons, permittivity and Born charges with their ground state (10 atoms, 81 k-points, further k-points of its own for the field's response): 52 s on 16 vCPUs (AMD EPYC).", "pydefect, finite-size charge corrections, 9 runs: 2 s each on 4 vCPUs, summing to 18 s.", "Its runs, timed or not, include those on the perfect crystal, and any on an element, but not those behind its hull of competing phases."]}}